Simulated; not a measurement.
{"formula": "Zr2TiZn3", "space_group": "P4/mmm", "property": "surface energy and work function", "of": {"face": "(0 0 1)", "terminations": ["Zr, with Zn at 1.71 Å beneath it as cut", "Zn, with Ti at 1.45 Å beneath it as cut"]}, "method": {"name": "r²SCAN on a slab", "program": "dft", "known_error": "In our r²SCAN tests, work functions were 0.2 eV too low on average and up to 0.7 (37 faces of 16 crystals), and five elements' mean surface energies within 21% of measurement; compounds' are untested."}, "notes": ["The surface stress is rough: in our test on one face of a metal, it went from 0.8 to 1.9 N/m with the mesh and the thickness.", "The cut breaks 38.0 Zr–Zn (2.90 Å) and 9.5 Zr–Ti (3.21 Å) bonds per nm², for the two new faces together.", "The slab's two sides differ, so its energy and stress are their means, and any pair of numbers is in the order of the terminations.", "The slab is bare and stoichiometric. A learned potential (PET-OMat) chose its cut and starting positions, from which r²SCAN relaxed it, with its middle held. A reconstruction may have been missed, and no other thickness was tried."], "values": {"mean_surface_energy_J_per_m2": 2.08, "work_function_eV": [4.07, 4.49], "mean_tensile_surface_stress_averaged_over_directions_N_per_m": 3.2, "outer_atoms_move_out_from_slab_middle_A": [{"Zr": -0.01}, {"Zn": 0.06}]}, "structure": {"cell": {"a": 3.244, "c": 9.852}, "sites": [["Zr", "2g", 0, 0, 0.3262], ["Ti", "1a", 0, 0, 0], ["Zn", "1d", 0.5, 0.5, 0.5], ["Zn", "2h", 0.5, 0.5, 0.1467]], "relaxed_in": "r²SCAN", "starting_structure": "a calculated one from the Alexandria database", "slab": {"atoms": 12, "thickness_A": 19.7, "surface_cell": {"a": 3.24, "b": 3.24, "gamma": 90.0}}}, "ground_state": {"method": "r²SCAN", "program": "dft", "energy_above_hull_meV_per_atom": 17, "magnetic_order": "none"}, "notes_on_the_results": {"notes": ["Another cut of this face gives 2.01 J/m², as the mean of its two sides."]}, "run_times": {"this_property": ["The learned potential PET-OMat, first guess at the structure, which DFT may not use (6 atoms): 8 s on 4 vCPUs (AMD EPYC).", "The learned potential PET-OMat, screening and relaxations of candidate slabs, 3 runs (at most 112 atoms): from 31 s (1 face) to 2.5 min (14 faces) on 16 vCPUs, summing to 3.9 min.", "r²SCAN relaxation in a fixed cell, 5 runs (cell with vacuum): from 14 s (12 atoms, 144 k-points, 4 steps) to 3.0 min (60 atoms, 24 k-points, 7 steps) on 16 vCPUs, summing to 5.7 min.", "r²SCAN single point, 5 runs: from 29 s (6 atoms, 2,023 k-points) to 73 s (6 atoms, 2,244 k-points) on 4 vCPUs, summing to 3.8 min.", "r²SCAN single point, 4 runs: from 17 s (12 atoms, 1,020 k-points) to 2.1 min (60 atoms, 51 k-points, cell with vacuum) on 16 vCPUs (AMD EPYC), summing to 4.1 min.", "Together these used 3.9 vCPU-hours.", "These runs were for 5 cuts of its faces together."]}}